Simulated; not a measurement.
{"formula": "CsZnMoF6", "space_group": "Imma", "property": "band gap", "method": {"name": "HSE06, without phonons or spin–orbit coupling", "program": "dft", "known_error": "In our one test on a magnet of a 4d or 5d metal HSE06's gap was about 2 eV wider than the measured one, and in 44 magnetic insulators of 3d metals it missed by 0.7 eV on average."}, "notes": ["The least direct gap is taken within one spin.", "Excitations within a partly filled d shell can absorb light far below this gap.", "An atomic sphere holds only a third to three quarters of a 4d or 5d ion's spin.", "Coordinates of k are in the reciprocal axes of the conventional cell.", "The remaining notes are on the crystal's structure and ground state.", "The gap in r²SCAN+U may be too narrow, but a U on Mo or W can also open a gap in a crystal that is really a metal.", "r²SCAN+U can choose the wrong magnetic order, or give one to a crystal that really has none."], "caution": "The crystal's structure or ground state is in some doubt; see the notes after the results.", "structure": {"cell": {"a": 7.459, "b": 7.606, "c": 10.726}, "sites": [["Cs", "4e", 0, 0.25, 0.5964], ["Zn", "4c", 0.25, 0.25, 0.25], ["Mo", "4a", 0, 0, 0], ["F", "4e", 0, 0.25, 0.3057], ["F", "4e", 0, 0.25, 0.9198], ["F", "16j", 0.206, 0.0574, 0.1199]], "relaxed_in": "r²SCAN+U (U = 2.7 eV on Mo)", "starting_structure": "a calculated one from the Alexandria database"}, "values": {"band_gap_eV": 3.93, "gap_type": "between opposite spins", "valence_top_at": "zone-boundary point k = (0, 0, 1)", "conduction_bottom_at": "Γ", "least_direct_gap_eV": 4.08, "least_direct_gap_at": "Γ", "sizes_of_the_largest_moments_within_atomic_spheres_μB": {"Mo": 1.73}}, "ground_state": {"method": "r²SCAN+U", "program": "dft", "energy_above_hull_meV_per_atom": 0, "band_gap_eV": 3.94, "magnetic_order": "ferromagnetic", "kind_of_order_is_decided_in_this_method": false}, "notes_on_the_results": {"notes": ["The valence top is in the majority spin, and the conduction bottom in the other.", "The remaining notes are on the crystal's structure and ground state.", "The magnetic order is undecided, since the lowest states are too close to rank with confidence.", "The gap depends on the order: in r²SCAN+U and on the same k-points, another state, with opposed spins and no net moment, has a gap that is 0.11 eV wider."]}, "run_times": {"this_property": ["HSE06 single point with band energies (18 atoms, 16 k-points, bands at 3 k-points, spin-polarised): 19 s on 16 vCPUs (AMD EPYC).", "PBEsol+U single point (18 atoms, 2×2×2 k-mesh, spin-polarised): 18 s on 4 vCPUs (Intel Xeon).", "HSE06 single point (18 atoms, 16 k-points, spin-polarised): 14 s on 16 vCPUs (AMD EPYC).", "Together these used 10 vCPU-minutes."]}}